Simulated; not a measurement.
{"material": "Gd on O-terminated diamond(111)", "family": "contacts to diamond", "design": {"semiconductor": "diamond", "face": "(111)", "contact": "Gd", "termination": "O"}, "name": "Gd on O-terminated diamond(111)", "semiconductor": "diamond", "semiconductor_face": "(111)", "contact": "Gd", "contact_structure": "hcp", "contact_space_group": "P6_3/mmc", "spin": "none, so any magnetic order is left out", "terminating_element": "O", "segregated_element": null, "method": "Periodic cells of alternating semiconductor and contact, each with two interfaces and its own orientation of the contact, which takes the strain. The learned potential PET-MAD chose each cell's endings and arrangement. Our DFT code then relaxed all but the semiconductor's middle in r²SCAN (PAW, 480 eV). That build's own runs of the bulk crystals set its energies and levels against tables of the crystals' lattices, energies of formation and HSE06 band edges. Those tables and the comparison with measurements were made beforehand, with older builds of our DFT code. A barrier joins r²SCAN's Fermi level to the bulk's HSE06 band edges through the electrostatic potential in that middle, with spin–orbit coupling in the valence edge. It and the interface energy are means of the cell's two interfaces. The interface energy is against the bulk semiconductor and the strained contact, whose strain energy is the learned potential's, at the chemical potentials given, which are in the middle of any range that is left free, and against the pure element for any added atoms. That with no reservoir has each cell at the potentials that favour it least, of those that the two crystals allow. A relaxation has settled once its forces are under 0.12 eV/Å and the next step promises under 0.03 eV, or once they are under 0.35 eV/Å and two steps have gained under 0.03 eV.", "check_against_measurements": {"summary": "This method failed its comparison with measurements on such contacts. Against published hole barriers of 38 contacts on bare or terminated diamond, it was 0.62 eV off (root mean square), and 0.31 eV too high on average. The difference between two contacts or terminations was 0.66 eV off, which ties with the 0.67 eV of predicting none. Compounds and interface energies are unchecked. That comparison came before terminated faces were made to keep their order, and a rerun of most of those cases was no better. The calculated gap is 5.30 eV, against a measured 5.47 (as quoted by Baumann and Nemanich, Journal of Applied Physics 83, 2072, 1998). So these values are this method's, and aren't known to be a real contact's.", "properties": {}}, "notes": ["the interface energy includes the added atoms' binding, against their own gas or crystal, so it can be negative", "the 4f electrons of Gd are held in the core, as for a trivalent atom", "every interface is clean and at 0 K; the search lets the outer 3 to 4 Å of each crystal mix, which for a reactive metal can take up most or all of the contact, as that may be only 11 Å thick", "the search is short and can miss the lowest arrangement, and the barriers have no image lowering or band bending", "the k-mesh is shifted to leave out the zone's centre, so states at a band's very edge aren't sampled; a negative barrier means that the Fermi level lies in the band, and its size is rough", "VASP supplied the band edges' small steps from the k-mesh to the true extrema, and the spin–orbit shift", "the learned potential was given Y in place of Gd", "each face has one terminating atom for each of its outer atoms, and the search favoured arrangements that keep that layer on it under the contact"], "electron_barrier_eV": 4.29, "hole_barrier_eV": 1.01, "hse06_band_gap_eV": 5.3, "interface_energy_J_per_m2": -6.43, "interface_energy_with_no_reservoir_J_per_m2": -6.43, "values_are": "means over the cells", "cells_without_a_result": 0, "barrier_standard_error_eV": 0.37, "barrier_standard_error_is": "from the 0.52 eV by which such a contact's cells usually scatter", "chemical_potentials_against_the_elements_eV": {"C": 0.0, "Gd": 0.0}, "cells": [{"contact_face": "(0001)", "contact_strains_percent": [2.9, 2.9], "area_angstrom2": 49.4, "formula": "C198Gd24O18", "electron_barrier_eV": 4.31, "hole_barrier_eV": 0.98, "interface_energy_J_per_m2": -6.46, "k_mesh": [4, 4, 1], "largest_force_eV_per_angstrom": 0.198, "relaxation_settled": true, "thickest_mixed_layer_angstrom": 0.0, "contact_atoms": 24, "contact_atoms_over_3.6_angstrom_from_the_semiconductors": 16, "structure_from_the_learned_potential": {"lattice_angstrom": [[7.553, 0.0, 0.0], [-3.777, 6.541, 0.0], [-1.245, -1.461, 41.668]], "species": ["Gd", "Gd", "Gd", "Gd", "Gd", "Gd", "Gd", "Gd", "O", "O", "O", "O", "O", "O", "O", "O", "O", "C", "C", "C", "C", "C", "C", "C", "C", "C", "C", "C", "C", "C", "C", "C", "C", "C", "C", "C", "C", "C", "C", "C", "C", "C", "C", "C", "C", "C", "C", "C", "C", "C", "C", "C", "C", "C", "C", "C", "C", "C", "C", "C", "C", "C", "C", "C", "C", "C", "C", "C", "C", "C", "C", "C", "C", "C", "C", "C", "C", "C", "C", "C", "C", "C", "C", "C", "C", "C", "C", "C", "C", "C", "C", "C", "C", "C", "C", "C", "C", "C", "C", "C", "C", "C", "C", "C", "C", "C", "C", "C", "C", "C", "C", "C", "C", "C", "C", "C", "C", "C", "C", "C", "C", "C", "C", "C", "C", "C", "C", "C", "C", "C", "C", "C", "C", "C", "C", "C", "C", "C", "C", "C", "C", "C", "C", "C", "C", "C", "C", "C", "C", "C", "C", "C", "C", "C", "C", "C", "C", "C", "C", "C", "C", "C", "C", "C", "C", "C", "C", "C", "C", "C", "C", "C", "C", "C", "C", "C", "C", "C", "C", "C", "C", "C", "C", "C", "C", "C", "C", "C", "C", "C", "C", "C", "C", "C", "C", "C", "C", "C", "C", "C", "C", "C", "C", "C", "C", "C", "C", "C", "C", "C", "C", "C", "C", "C", "C", "O", "O", "O", "O", "O", "O", "O", "O", "O", "Gd", "Gd", "Gd", "Gd", "Gd", "Gd", "Gd", "Gd", "Gd", "Gd", "Gd", "Gd", "Gd", "Gd", "Gd", "Gd"], "cartesian_positions_angstrom": [[3.152, 0.371, -16.651], [6.942, 0.377, -16.654], [5.039, 3.657, -16.649], [1.268, 3.648, -16.6], [1.299, 5.583, -13.333], [-0.446, 2.681, -13.334], [2.928, 2.615, -13.333], [-2.516, 5.806, -13.303], [0.014, 4.361, -12.021], [2.515, 4.348, -12.019], [1.252, 2.194, -12.016], [2.577, 0.039, -11.958], [7.492, 0.031, -11.957], [5.04, 4.291, -11.949], [5.026, 0.114, -11.779], [6.201, 2.126, -11.774], [3.878, 2.133, -11.775], [-0.0, 4.367, -10.596], [2.525, 4.361, -10.595], [1.255, 2.181, -10.592], [2.534, 0.014, -10.568], [-2.515, 4.339, -10.562], [-0.018, 0.011, -10.566], [5.032, 0.027, -10.448], [6.274, 2.169, -10.442], [3.802, 2.172, -10.444], [3.777, 5.088, -10.059], [-1.256, 5.087, -10.06], [1.259, 0.732, -10.062], [1.261, 5.084, -10.032], [2.514, 2.91, -10.03], [0.005, 2.915, -10.031], [6.296, 0.724, -9.948], [3.771, 0.727, -9.946], [5.038, 2.912, -9.94], [3.776, 5.087, -8.498], [-1.253, 5.088, -8.498], [1.259, 0.733, -8.5], [1.261, 5.078, -8.481], [2.512, 2.916, -8.479], [0.011, 2.916, -8.48], [6.305, 0.722, -8.446], [3.77, 0.723, -8.444], [5.038, 2.919, -8.439], [-2.514, 5.817, -7.985], [2.511, 1.457, -7.954], [0.008, 1.458, -7.954], [-1.251, 3.642, -7.955], [-0.001, 5.807, -7.953], [2.522, 5.808, -7.954], [3.775, 3.642, -7.952], [1.261, 3.635, -7.953], [5.038, 1.455, -7.928], [-2.515, 5.816, -6.431], [2.515, 1.459, -6.415], [0.002, 5.81, -6.415], [-1.252, 3.639, -6.417], [0.007, 1.458, -6.415], [2.519, 5.809, -6.415], [3.772, 3.637, -6.415], [1.261, 3.634, -6.413], [5.036, 1.456, -6.404], [0.003, -0.001, -5.911], [2.518, 0.001, -5.909], [-2.517, 4.364, -5.908], [-1.256, 2.182, -5.903], [1.261, 6.541, -5.904], [1.261, 2.182, -5.899], [3.777, 2.183, -5.903], [2.518, 4.362, -5.899], [0.005, 4.361, -5.896], [2.517, -0.0, -4.366], [0.003, -0.001, -4.367], [-2.515, 4.362, -4.365], [-1.255, 2.186, -4.363], [5.039, -0.0, -4.364], [1.261, 2.184, -4.36], [2.519, 4.362, -4.361], [-0.0, 4.361, -4.357], [3.776, 2.184, -4.366], [5.036, 2.908, -3.85], [3.779, 5.087, -3.851], [6.298, 0.731, -3.852], [0.003, 2.908, -3.847], [-1.258, 5.089, -3.849], [1.26, 0.73, -3.85], [2.52, 2.909, -3.849], [1.26, 5.088, -3.85], [3.778, 0.73, -3.852], [5.036, 2.907, -2.313], [3.777, 5.088, -2.313], [6.294, 0.727, -2.313], [0.0, 2.907, -2.313], [-1.259, 5.088, -2.313], [1.259, 0.727, -2.313], [2.518, 2.907, -2.313], [1.259, 5.088, -2.313], [3.777, 0.727, -2.313], [-1.259, 3.634, -1.799], [-2.518, 5.814, -1.799], [0.0, 1.454, -1.799], [1.259, 3.634, -1.799], [0.0, 5.814, -1.799], [2.518, 1.454, -1.799], [3.777, 3.634, -1.799], [2.518, 5.814, -1.799], [5.036, 1.454, -1.799], [-1.259, 3.634, -0.257], [-2.518, 5.814, -0.257], [0.0, 1.454, -0.257], [1.259, 3.634, -0.257], [0.0, 5.814, -0.257], [2.518, 1.454, -0.257], [3.777, 3.634, -0.257], [2.518, 5.814, -0.257], [5.036, 1.454, -0.257], [0.0, 4.361, 0.257], [-1.259, 6.541, 0.257], [1.259, 2.18, 0.257], [2.518, 4.361, 0.257], [1.259, 6.541, 0.257], [3.777, 2.18, 0.257], [5.036, 4.361, 0.257], [0.0, 0.0, 0.257], [-1.259, 2.18, 0.257], [0.0, 4.361, 1.799], [-1.259, 6.541, 1.799], [1.259, 2.18, 1.799], [2.518, 4.361, 1.799], [1.259, 6.541, 1.799], [3.777, 2.18, 1.799], [5.036, 4.361, 1.799], [0.0, 0.0, 1.799], [-1.259, 2.18, 1.799], [1.259, 5.088, 2.313], [3.777, 0.727, 2.313], [2.518, 2.907, 2.313], [3.777, 5.088, 2.313], [6.294, 0.727, 2.313], [5.036, 2.907, 2.313], [-1.259, 5.088, 2.313], [1.259, 0.727, 2.313], [0.0, 2.907, 2.313], [1.255, 5.088, 3.851], [3.774, 0.726, 3.85], [2.516, 2.906, 3.851], [3.776, 5.09, 3.851], [6.292, 0.728, 3.851], [5.034, 2.908, 3.85], [-1.257, 5.085, 3.846], [1.258, 0.728, 3.85], [-0.002, 2.912, 3.85], [1.259, 3.633, 4.361], [-0.001, 1.457, 4.359], [-1.26, 3.635, 4.361], [3.775, 3.634, 4.366], [-0.003, 5.815, 4.361], [2.517, 1.453, 4.367], [5.031, 1.454, 4.366], [2.513, 5.815, 4.362], [-2.514, 5.813, 4.361], [1.256, 3.637, 5.9], [-1.258, 3.635, 5.898], [0.0, 5.814, 5.899], [-0.001, 1.458, 5.899], [2.52, 1.454, 5.91], [5.033, 1.455, 5.908], [3.775, 3.634, 5.909], [-2.516, 5.813, 5.902], [2.514, 5.812, 5.903], [-0.002, 4.361, 6.409], [-0.001, 0.001, 6.406], [2.511, 4.357, 6.413], [1.259, 2.188, 6.411], [5.03, -0.001, 6.413], [-2.513, 4.355, 6.413], [-1.262, 2.186, 6.414], [-1.252, 6.54, 6.416], [3.777, 2.181, 6.425], [-3.776, 6.544, 7.926], [-0.002, 4.364, 7.95], [1.259, 2.189, 7.949], [1.252, 6.541, 7.95], [2.51, 4.357, 7.949], [-2.514, 4.359, 7.95], [-1.255, 6.541, 7.953], [-1.263, 2.188, 7.951], [3.777, 2.18, 7.978], [1.265, 0.734, 8.437], [3.774, 5.081, 8.436], [6.287, 0.731, 8.437], [-0.001, 2.919, 8.476], [-1.253, 5.083, 8.477], [1.249, 5.084, 8.474], [3.777, 0.722, 8.491], [2.515, 2.91, 8.492], [5.038, 2.912, 8.492], [1.264, 0.731, 9.939], [3.774, 5.086, 9.939], [6.291, 0.729, 9.94], [-0.001, 2.916, 10.026], [-1.255, 5.088, 10.026], [1.25, 5.086, 10.025], [3.775, 0.727, 10.055], [2.514, 2.91, 10.057], [5.035, 2.91, 10.057], [2.536, 5.826, 10.433], [-2.542, 5.828, 10.439], [-0.0, 1.43, 10.441], [2.498, 1.445, 10.563], [3.774, 3.659, 10.56], [5.055, 1.442, 10.561], [1.26, 3.635, 10.587], [-0.002, 5.82, 10.587], [-1.262, 3.634, 10.591], [2.607, 5.872, 11.764], [-2.614, 5.866, 11.772], [-0.003, 1.344, 11.773], [2.454, 1.42, 11.954], [3.777, 3.706, 11.95], [5.098, 1.42, 11.951], [-0.002, 5.808, 12.013], [1.251, 3.642, 12.013], [-1.25, 3.639, 12.018], [3.778, 2.186, 13.298], [0.014, 2.415, 13.326], [1.687, 5.345, 13.324], [-1.685, 5.337, 13.327], [0.02, 4.367, 16.586], [5.677, 1.104, 16.641], [3.793, 4.36, 16.642], [1.916, 1.103, 16.642], [3.795, 2.184, 19.417], [1.909, 5.459, 19.409], [0.019, 2.18, 19.41], [-1.873, 5.458, 19.41], [1.908, 1.093, 22.255], [0.02, 4.373, 22.253], [5.679, 1.096, 22.255], [3.794, 4.37, 22.247]]}, "structure_relaxed_in_r2scan": {"lattice_angstrom": [[7.553, 0.0, 0.0], [-3.777, 6.541, 0.0], [-1.248, -1.44, 41.808]], "species": ["Gd", "Gd", "Gd", "Gd", "Gd", "Gd", "Gd", "Gd", "O", "O", "O", "O", "O", "O", "O", "O", "O", "C", "C", "C", "C", "C", "C", "C", "C", "C", "C", "C", "C", "C", "C", "C", "C", "C", "C", "C", "C", "C", "C", "C", "C", "C", "C", "C", "C", "C", "C", "C", "C", "C", "C", "C", "C", "C", "C", "C", "C", "C", "C", "C", "C", "C", "C", "C", "C", "C", "C", "C", "C", "C", "C", "C", "C", "C", "C", "C", "C", "C", "C", "C", "C", "C", "C", "C", "C", "C", "C", "C", "C", "C", "C", "C", "C", "C", "C", "C", "C", "C", "C", "C", "C", "C", "C", "C", "C", "C", "C", "C", "C", "C", "C", "C", "C", "C", "C", "C", "C", "C", "C", "C", "C", "C", "C", "C", "C", "C", "C", "C", "C", "C", "C", "C", "C", "C", "C", "C", "C", "C", "C", "C", "C", "C", "C", "C", "C", "C", "C", "C", "C", "C", "C", "C", "C", "C", "C", "C", "C", "C", "C", "C", "C", "C", "C", "C", "C", "C", "C", "C", "C", "C", "C", "C", "C", "C", "C", "C", "C", "C", "C", "C", "C", "C", "C", "C", "C", "C", "C", "C", "C", "C", "C", "C", "C", "C", "C", "C", "C", "C", "C", "C", "C", "C", "C", "C", "C", "C", "C", "C", "C", "C", "C", "C", "C", "C", "C", "O", "O", "O", "O", "O", "O", "O", "O", "O", "Gd", "Gd", "Gd", "Gd", "Gd", "Gd", "Gd", "Gd", "Gd", "Gd", "Gd", "Gd", "Gd", "Gd", "Gd", "Gd"], "cartesian_positions_angstrom": [[3.164, 0.346, -16.742], [6.956, 0.349, -16.737], [5.05, 3.622, -16.743], [1.27, 3.629, -16.74], [1.296, 5.61, -13.396], [-0.468, 2.675, -13.396], [2.956, 2.615, -13.4], [-2.516, 5.813, -13.344], [0.005, 4.369, -12.037], [2.521, 4.353, -12.035], [1.252, 2.18, -12.038], [2.584, 0.047, -11.962], [7.478, 0.036, -11.967], [5.039, 4.28, -11.96], [5.025, 0.105, -11.786], [6.203, 2.124, -11.786], [3.871, 2.134, -11.785], [-0.003, 4.366, -10.608], [2.518, 4.361, -10.607], [1.253, 2.178, -10.61], [2.528, 0.016, -10.579], [-2.521, 4.343, -10.577], [-0.022, 0.013, -10.58], [5.029, 0.026, -10.458], [6.273, 2.169, -10.459], [3.79, 2.172, -10.46], [3.775, 5.086, -10.068], [-1.254, 5.086, -10.068], [1.259, 0.731, -10.064], [1.261, 5.079, -10.046], [2.509, 2.909, -10.042], [0.009, 2.912, -10.044], [6.3, 0.722, -9.955], [3.77, 0.723, -9.954], [5.039, 2.911, -9.958], [3.772, 5.085, -8.506], [-1.254, 5.086, -8.505], [1.257, 0.73, -8.502], [1.259, 5.078, -8.492], [2.509, 2.915, -8.49], [0.007, 2.914, -8.491], [6.3, 0.723, -8.448], [3.77, 0.724, -8.448], [5.035, 2.915, -8.452], [-2.517, 5.812, -7.992], [2.511, 1.457, -7.965], [0.008, 1.457, -7.964], [-1.254, 3.638, -7.964], [0.0, 5.806, -7.964], [2.52, 5.806, -7.964], [3.774, 3.638, -7.964], [1.259, 3.634, -7.964], [5.037, 1.455, -7.937], [-2.517, 5.814, -6.438], [2.514, 1.456, -6.424], [0.0, 5.809, -6.424], [-1.254, 3.639, -6.423], [0.005, 1.456, -6.424], [2.518, 5.808, -6.424], [3.772, 3.638, -6.424], [1.26, 3.634, -6.422], [5.036, 1.454, -6.411], [0.002, -0.002, -5.916], [2.516, -0.001, -5.916], [-2.518, 4.363, -5.914], [-1.256, 2.183, -5.907], [1.26, 6.539, -5.907], [1.26, 2.181, -5.908], [3.775, 2.183, -5.907], [2.517, 4.36, -5.904], [0.003, 4.361, -5.904], [2.517, 0.001, -4.373], [0.002, -0.001, -4.372], [-2.516, 4.362, -4.37], [-1.256, 2.182, -4.367], [5.037, -0.001, -4.367], [1.26, 2.18, -4.37], [2.518, 4.362, -4.365], [0.0, 4.36, -4.366], [3.774, 2.181, -4.366], [5.036, 2.908, -3.856], [3.778, 5.088, -3.855], [6.297, 0.727, -3.855], [0.003, 2.907, -3.852], [-1.258, 5.09, -3.855], [1.259, 0.727, -3.855], [2.516, 2.908, -3.852], [1.258, 5.087, -3.851], [3.776, 0.726, -3.855], [5.036, 2.907, -2.313], [3.777, 5.088, -2.313], [6.294, 0.727, -2.313], [0.0, 2.907, -2.313], [-1.259, 5.088, -2.313], [1.259, 0.727, -2.313], [2.518, 2.907, -2.313], [1.259, 5.088, -2.313], [3.777, 0.727, -2.313], [-1.259, 3.634, -1.799], [-2.518, 5.814, -1.799], [0.0, 1.454, -1.799], [1.259, 3.634, -1.799], [0.0, 5.814, -1.799], [2.518, 1.454, -1.799], [3.777, 3.634, -1.799], [2.518, 5.814, -1.799], [5.036, 1.454, -1.799], [-1.259, 3.634, -0.257], [-2.518, 5.814, -0.257], [0.0, 1.454, -0.257], [1.259, 3.634, -0.257], [0.0, 5.814, -0.257], [2.518, 1.454, -0.257], [3.777, 3.634, -0.257], [2.518, 5.814, -0.257], [5.036, 1.454, -0.257], [0.0, 4.361, 0.257], [-1.259, 6.541, 0.257], [1.259, 2.18, 0.257], [2.518, 4.361, 0.257], [1.259, 6.541, 0.257], [3.777, 2.18, 0.257], [5.036, 4.361, 0.257], [0.0, 0.0, 0.257], [-1.259, 2.18, 0.257], [0.0, 4.361, 1.799], [-1.259, 6.541, 1.799], [1.259, 2.18, 1.799], [2.518, 4.361, 1.799], [1.259, 6.541, 1.799], [3.777, 2.18, 1.799], [5.036, 4.361, 1.799], [0.0, 0.0, 1.799], [-1.259, 2.18, 1.799], [1.259, 5.088, 2.313], [3.777, 0.727, 2.313], [2.518, 2.907, 2.313], [3.777, 5.088, 2.313], [6.294, 0.727, 2.313], [5.036, 2.907, 2.313], [-1.259, 5.088, 2.313], [1.259, 0.727, 2.313], [0.0, 2.907, 2.313], [1.257, 5.086, 3.852], [3.774, 0.729, 3.855], [2.518, 2.907, 3.855], [3.776, 5.088, 3.856], [6.294, 0.728, 3.855], [5.032, 2.907, 3.855], [-1.258, 5.088, 3.852], [1.258, 0.727, 3.856], [0.0, 2.909, 3.852], [1.259, 3.634, 4.368], [-0.0, 1.457, 4.368], [-1.26, 3.634, 4.364], [3.775, 3.635, 4.372], [-0.0, 5.815, 4.365], [2.516, 1.455, 4.372], [5.034, 1.453, 4.369], [2.514, 5.814, 4.368], [-2.516, 5.814, 4.368], [1.255, 3.637, 5.906], [-1.259, 3.635, 5.903], [-0.0, 5.812, 5.904], [-0.001, 1.457, 5.909], [2.518, 1.454, 5.916], [5.033, 1.455, 5.913], [3.775, 3.632, 5.916], [-2.516, 5.814, 5.909], [2.513, 5.814, 5.908], [-0.003, 4.361, 6.423], [-0.002, -0.0, 6.413], [2.512, 4.357, 6.424], [1.259, 2.188, 6.424], [5.028, -0.001, 6.424], [-2.514, 4.357, 6.423], [-1.261, 2.187, 6.424], [-1.253, 6.538, 6.426], [3.776, 2.18, 6.437], [-3.777, 6.542, 7.939], [-0.002, 4.36, 7.965], [1.257, 2.187, 7.964], [1.25, 6.54, 7.964], [2.511, 4.357, 7.964], [-2.515, 4.358, 7.963], [-1.256, 6.539, 7.966], [-1.262, 2.187, 7.964], [3.775, 2.181, 7.991], [1.264, 0.731, 8.453], [3.775, 5.08, 8.45], [6.288, 0.73, 8.449], [-0.001, 2.916, 8.49], [-1.251, 5.081, 8.49], [1.249, 5.083, 8.489], [3.776, 0.723, 8.503], [2.513, 2.908, 8.504], [5.039, 2.909, 8.504], [1.26, 0.731, 9.959], [3.773, 5.082, 9.956], [6.287, 0.73, 9.956], [-0.002, 2.918, 10.045], [-1.252, 5.083, 10.043], [1.248, 5.083, 10.043], [3.775, 0.723, 10.066], [2.511, 2.911, 10.067], [5.037, 2.909, 10.066], [2.538, 5.823, 10.459], [-2.533, 5.822, 10.459], [0.001, 1.43, 10.459], [2.505, 1.441, 10.577], [3.78, 3.651, 10.578], [5.055, 1.441, 10.58], [1.264, 3.632, 10.609], [0.002, 5.816, 10.608], [-1.26, 3.63, 10.609], [2.61, 5.864, 11.786], [-2.609, 5.867, 11.784], [0.0, 1.347, 11.786], [2.448, 1.413, 11.962], [3.779, 3.714, 11.961], [5.104, 1.411, 11.966], [-0.002, 5.814, 12.036], [1.258, 3.636, 12.038], [-1.26, 3.632, 12.037], [3.776, 2.183, 13.344], [0.007, 2.386, 13.396], [1.708, 5.357, 13.397], [-1.714, 5.347, 13.398], [-0.006, 4.378, 16.71], [5.645, 1.124, 16.708], [3.759, 4.385, 16.711], [1.883, 1.113, 16.712], [3.772, 2.202, 19.453], [1.887, 5.468, 19.466], [0.002, 2.197, 19.454], [-1.882, 5.462, 19.465], [1.899, 1.101, 22.31], [0.022, 4.37, 22.322], [5.682, 1.102, 22.308], [3.801, 4.365, 22.322]]}}, {"contact_face": "(0001)", "contact_strains_percent": [4.8, 4.8], "area_angstrom2": 38.4, "formula": "C140Gd18O14", "electron_barrier_eV": 4.27, "hole_barrier_eV": 1.03, "interface_energy_J_per_m2": -6.4, "k_mesh": [6, 6, 1], "largest_force_eV_per_angstrom": 0.21, "relaxation_settled": true, "thickest_mixed_layer_angstrom": 0.0, "contact_atoms": 18, "contact_atoms_over_3.6_angstrom_from_the_semiconductors": 12, "structure_from_the_learned_potential": {"lattice_angstrom": [[-1.259, 6.541, 0.0], [-5.035, -4.361, 0.0], [0.007, -0.054, 39.53]], "species": ["Gd", "Gd", "Gd", "Gd", "Gd", "Gd", "O", "O", "O", "O", "O", "O", "O", "C", "C", "C", "C", "C", "C", "C", "C", "C", "C", "C", "C", "C", "C", "C", "C", "C", "C", "C", "C", "C", "C", "C", "C", "C", "C", "C", "C", "C", "C", "C", "C", "C", "C", "C", "C", "C", "C", "C", "C", "C", "C", "C", "C", "C", "C", "C", "C", "C", "C", "C", "C", "C", "C", "C", "C", "C", "C", "C", "C", "C", "C", "C", "C", "C", "C", "C", "C", "C", "C", "C", "C", "C", "C", "C", "C", "C", "C", "C", "C", "C", "C", "C", "C", "C", "C", "C", "C", "C", "C", "C", "C", "C", "C", "C", "C", "C", "C", "C", "C", "C", "C", "C", "C", "C", "C", "C", "C", "C", "C", "C", "C", "C", "C", "C", "C", "C", "C", "C", "C", "C", "C", "C", "C", "C", "C", "C", "C", "C", "C", "C", "C", "C", "C", "C", "C", "C", "C", "C", "C", "O", "O", "O", "O", "O", "O", "O", "Gd", "Gd", "Gd", "Gd", "Gd", "Gd", "Gd", "Gd", "Gd", "Gd", "Gd", "Gd"], "cartesian_positions_angstrom": [[-0.462, 2.224, -14.547], [-1.717, -1.438, -14.544], [-4.212, 1.481, -14.54], [-0.82, 4.035, -11.248], [-3.173, -2.664, -11.247], [-2.435, 0.839, -11.244], [-2.52, 2.91, -10.076], [-4.965, -1.532, -9.885], [-2.48, -1.357, -9.878], [-3.888, 0.709, -9.87], [-1.167, 0.736, -9.787], [-5.07, 2.816, -9.776], [-1.313, 5.169, -9.776], [-2.518, 2.909, -8.59], [-5.012, -1.477, -8.499], [-2.507, -1.419, -8.493], [-3.811, 0.72, -8.489], [-1.239, 0.73, -8.444], [-5.042, 2.887, -8.436], [-1.271, 5.106, -8.436], [-1.259, 3.624, -8.001], [-3.766, 3.641, -7.999], [-2.528, 1.46, -8.001], [-3.778, -0.727, -7.964], [-5.03, -2.909, -7.921], [-1.26, -0.719, -7.917], [-5.04, 1.45, -7.911], [-3.767, 3.635, -6.437], [-1.264, 3.622, -6.438], [-2.526, 1.463, -6.441], [-3.779, -0.729, -6.427], [-5.032, -2.904, -6.407], [-1.267, -0.725, -6.406], [-5.036, 1.449, -6.402], [-1.263, 2.179, -5.908], [-2.518, 4.356, -5.91], [-3.775, 2.182, -5.906], [-2.525, 0.005, -5.907], [-3.772, -2.18, -5.908], [-5.039, -0.006, -5.907], [-5.038, -4.361, -5.89], [-2.521, 0.004, -4.366], [-1.262, 2.18, -4.365], [-2.516, 4.357, -4.367], [-3.775, 2.182, -4.365], [-3.77, -2.181, -4.369], [-0.002, -0.0, -4.359], [-5.039, -0.005, -4.367], [-5.034, -1.456, -3.854], [-1.26, 5.085, -3.851], [-3.778, 0.726, -3.853], [-5.035, 2.908, -3.852], [-1.261, 0.727, -3.85], [-2.519, 2.907, -3.85], [-2.517, -1.454, -3.854], [-5.036, -1.454, -2.313], [-1.259, 5.088, -2.313], [-3.777, 0.727, -2.313], [-5.036, 2.907, -2.313], [-1.259, 0.727, -2.313], [-2.518, 2.907, -2.313], [-2.518, -1.454, -2.313], [-3.777, -0.727, -1.799], [-5.036, 1.454, -1.799], [-2.518, 1.454, -1.799], [-3.777, 3.634, -1.799], [-5.036, -2.907, -1.799], [-1.259, 3.634, -1.799], [-1.259, -0.727, -1.799], [-3.777, -0.727, -0.257], [-5.036, 1.454, -0.257], [-2.518, 1.454, -0.257], [-3.777, 3.634, -0.257], [-5.036, -2.907, -0.257], [-1.259, 3.634, -0.257], [-1.259, -0.727, -0.257], [-2.518, 0.0, 0.257], [-3.777, 2.18, 0.257], [-1.259, 2.18, 0.257], [-2.518, 4.361, 0.257], [-3.777, -2.18, 0.257], [-5.036, 0.0, 0.257], [-1.259, 6.541, 0.257], [-2.518, 0.0, 1.799], [-3.777, 2.18, 1.799], [-1.259, 2.18, 1.799], [-2.518, 4.361, 1.799], [-3.777, -2.18, 1.799], [-5.036, 0.0, 1.799], [-1.259, 6.541, 1.799], [-1.259, 0.727, 2.313], [-2.518, 2.907, 2.313], [-5.036, -1.454, 2.313], [-1.259, 5.088, 2.313], [-2.518, -1.454, 2.313], [-3.777, 0.727, 2.313], [-5.036, 2.907, 2.313], [-1.258, 0.726, 3.852], [-2.52, 2.906, 3.852], [-5.036, -1.452, 3.851], [-1.258, 5.086, 3.852], [-2.518, -1.457, 3.852], [-3.775, 0.725, 3.851], [-5.036, 2.907, 3.851], [-2.516, 1.452, 4.366], [-5.033, 1.453, 4.364], [-5.035, -2.905, 4.364], [-3.776, -0.728, 4.364], [-1.26, -0.729, 4.364], [-3.778, 3.631, 4.368], [-1.261, 3.633, 4.365], [-3.778, -0.728, 5.903], [-5.036, -2.908, 5.904], [-5.033, 1.449, 5.904], [-2.515, 1.452, 5.907], [-1.262, -0.727, 5.903], [-3.776, 3.63, 5.909], [-1.26, 3.634, 5.906], [-6.294, 2.177, 6.413], [-2.522, 4.361, 6.42], [-3.777, -2.179, 6.418], [-2.52, -0.004, 6.419], [-3.773, 2.172, 6.419], [-1.256, 2.183, 6.421], [-5.034, -0.003, 6.421], [-6.296, 2.177, 7.942], [-2.529, 4.355, 7.96], [-3.771, 2.173, 7.959], [-3.777, -2.177, 7.959], [-2.521, -0.004, 7.96], [-1.256, 2.183, 7.961], [-5.031, -0.006, 7.963], [-5.031, 2.903, 8.453], [-1.261, 0.729, 8.46], [-1.265, 5.08, 8.454], [-2.516, 2.902, 8.482], [-2.53, -1.455, 8.496], [-5.031, -1.447, 8.494], [-3.769, 0.716, 8.494], [-5.034, 2.896, 9.963], [-1.266, 5.085, 9.967], [-1.254, 0.728, 9.974], [-2.517, 2.903, 10.022], [-2.53, -1.461, 10.056], [-5.032, -1.444, 10.054], [-3.768, 0.715, 10.056], [-5.058, 1.447, 10.483], [-5.019, -2.928, 10.488], [-1.251, -0.712, 10.493], [-3.788, 3.598, 10.543], [-1.28, 3.655, 10.549], [-2.487, 1.455, 10.552], [-3.776, -0.731, 10.646], [-5.132, 1.445, 11.824], [-4.975, -2.99, 11.83], [-1.225, -0.645, 11.838], [-3.815, 3.525, 11.926], [-1.324, 3.712, 11.936], [-2.415, 1.473, 11.944], [-3.783, -0.731, 12.139], [-3.204, 4.86, 13.297], [-0.548, 2.448, 13.298], [-3.917, 1.305, 13.301], [-0.028, -0.033, 16.542], [-2.543, 2.871, 16.609], [-3.798, -0.763, 16.639], [-0.442, 2.128, 19.385], [-2.946, 5.065, 19.386], [-4.239, 1.426, 19.384], [-2.13, 0.7, 22.243], [-4.645, 3.605, 22.244], [-0.867, 4.335, 22.244]]}, "structure_relaxed_in_r2scan": {"lattice_angstrom": [[-1.259, 6.541, 0.0], [-5.035, -4.361, 0.0], [0.067, -0.05, 39.732]], "species": ["Gd", "Gd", "Gd", "Gd", "Gd", "Gd", "O", "O", "O", "O", "O", "O", "O", "C", "C", "C", "C", "C", "C", "C", "C", "C", "C", "C", "C", "C", "C", "C", "C", "C", "C", "C", "C", "C", "C", "C", "C", "C", "C", "C", "C", "C", "C", "C", "C", "C", "C", "C", "C", "C", "C", "C", "C", "C", "C", "C", "C", "C", "C", "C", "C", "C", "C", "C", "C", "C", "C", "C", "C", "C", "C", "C", "C", "C", "C", "C", "C", "C", "C", "C", "C", "C", "C", "C", "C", "C", "C", "C", "C", "C", "C", "C", "C", "C", "C", "C", "C", "C", "C", "C", "C", "C", "C", "C", "C", "C", "C", "C", "C", "C", "C", "C", "C", "C", "C", "C", "C", "C", "C", "C", "C", "C", "C", "C", "C", "C", "C", "C", "C", "C", "C", "C", "C", "C", "C", "C", "C", "C", "C", "C", "C", "C", "C", "C", "C", "C", "C", "C", "C", "C", "C", "C", "C", "O", "O", "O", "O", "O", "O", "O", "Gd", "Gd", "Gd", "Gd", "Gd", "Gd", "Gd", "Gd", "Gd", "Gd", "Gd", "Gd"], "cartesian_positions_angstrom": [[-0.488, 2.211, -14.699], [-1.75, -1.449, -14.695], [-4.245, 1.475, -14.682], [-0.851, 4.065, -11.302], [-3.233, -2.685, -11.303], [-2.393, 0.803, -11.298], [-2.524, 2.906, -10.07], [-4.971, -1.534, -9.914], [-2.471, -1.364, -9.907], [-3.884, 0.715, -9.89], [-1.156, 0.74, -9.786], [-5.079, 2.802, -9.776], [-1.319, 5.182, -9.776], [-2.516, 2.901, -8.594], [-5.012, -1.482, -8.517], [-2.501, -1.433, -8.516], [-3.798, 0.714, -8.508], [-1.232, 0.722, -8.45], [-5.036, 2.878, -8.444], [-1.266, 5.098, -8.444], [-1.263, 3.624, -8.007], [-3.766, 3.637, -8.003], [-2.526, 1.463, -8.004], [-3.777, -0.728, -7.983], [-5.031, -2.907, -7.926], [-1.263, -0.72, -7.925], [-5.037, 1.449, -7.919], [-3.765, 3.636, -6.44], [-1.263, 3.624, -6.442], [-2.522, 1.461, -6.441], [-3.777, -0.73, -6.43], [-5.029, -2.905, -6.408], [-1.262, -0.724, -6.408], [-5.03, 1.446, -6.407], [-1.261, 2.182, -5.913], [-2.517, 4.36, -5.91], [-3.772, 2.184, -5.911], [-2.522, 0.006, -5.911], [-3.769, -2.181, -5.909], [-5.04, -0.006, -5.908], [-5.031, -4.361, -5.897], [-2.521, 0.003, -4.368], [-1.258, 2.182, -4.37], [-2.515, 4.358, -4.368], [-3.775, 2.181, -4.37], [-3.772, -2.178, -4.368], [0.002, -0.0, -4.368], [-5.036, -0.003, -4.368], [-5.033, -1.452, -3.855], [-1.258, 5.087, -3.852], [-3.777, 0.727, -3.854], [-5.032, 2.909, -3.854], [-1.258, 0.728, -3.855], [-2.517, 2.905, -3.852], [-2.515, -1.453, -3.856], [-5.036, -1.454, -2.313], [-1.259, 5.088, -2.313], [-3.777, 0.727, -2.313], [-5.036, 2.907, -2.313], [-1.259, 0.727, -2.313], [-2.518, 2.907, -2.313], [-2.518, -1.454, -2.313], [-3.777, -0.727, -1.799], [-5.036, 1.454, -1.799], [-2.518, 1.454, -1.799], [-3.777, 3.634, -1.799], [-5.036, -2.907, -1.799], [-1.259, 3.634, -1.799], [-1.259, -0.727, -1.799], [-3.777, -0.727, -0.257], [-5.036, 1.454, -0.257], [-2.518, 1.454, -0.257], [-3.777, 3.634, -0.257], [-5.036, -2.907, -0.257], [-1.259, 3.634, -0.257], [-1.259, -0.727, -0.257], [-2.518, 0.0, 0.257], [-3.777, 2.18, 0.257], [-1.259, 2.18, 0.257], [-2.518, 4.361, 0.257], [-3.777, -2.18, 0.257], [-5.036, 0.0, 0.257], [-1.259, 6.541, 0.257], [-2.518, 0.0, 1.799], [-3.777, 2.18, 1.799], [-1.259, 2.18, 1.799], [-2.518, 4.361, 1.799], [-3.777, -2.18, 1.799], [-5.036, 0.0, 1.799], [-1.259, 6.541, 1.799], [-1.259, 0.727, 2.313], [-2.518, 2.907, 2.313], [-5.036, -1.454, 2.313], [-1.259, 5.088, 2.313], [-2.518, -1.454, 2.313], [-3.777, 0.727, 2.313], [-5.036, 2.907, 2.313], [-1.257, 0.724, 3.853], [-2.52, 2.907, 3.857], [-5.037, -1.453, 3.855], [-1.259, 5.087, 3.854], [-2.52, -1.456, 3.854], [-3.776, 0.727, 3.854], [-5.038, 2.906, 3.854], [-2.514, 1.451, 4.367], [-5.034, 1.452, 4.368], [-5.037, -2.906, 4.369], [-3.777, -0.726, 4.365], [-1.26, -0.73, 4.366], [-3.78, 3.632, 4.369], [-1.26, 3.634, 4.369], [-3.777, -0.728, 5.905], [-5.035, -2.906, 5.908], [-5.034, 1.452, 5.906], [-2.516, 1.452, 5.909], [-1.261, -0.73, 5.906], [-3.776, 3.633, 5.91], [-1.258, 3.635, 5.912], [-6.294, 2.178, 6.417], [-2.521, 4.359, 6.425], [-3.776, -2.178, 6.422], [-2.519, -0.004, 6.423], [-3.773, 2.176, 6.422], [-1.256, 2.184, 6.424], [-5.031, 0.0, 6.424], [-6.293, 2.179, 7.949], [-2.525, 4.358, 7.966], [-3.769, 2.175, 7.964], [-3.776, -2.177, 7.962], [-2.52, -0.003, 7.965], [-1.256, 2.187, 7.966], [-5.029, -0.002, 7.966], [-5.028, 2.907, 8.456], [-1.26, 0.733, 8.462], [-1.263, 5.082, 8.461], [-2.517, 2.907, 8.489], [-2.528, -1.454, 8.494], [-5.031, -1.442, 8.493], [-3.769, 0.721, 8.495], [-5.031, 2.901, 9.968], [-1.263, 5.086, 9.981], [-1.255, 0.732, 9.976], [-2.515, 2.906, 10.038], [-2.528, -1.458, 10.056], [-5.032, -1.442, 10.058], [-3.764, 0.719, 10.061], [-5.061, 1.461, 10.5], [-5.024, -2.916, 10.491], [-1.259, -0.699, 10.501], [-3.793, 3.614, 10.565], [-1.283, 3.663, 10.575], [-2.493, 1.466, 10.572], [-3.779, -0.723, 10.649], [-5.137, 1.447, 11.835], [-4.96, -2.993, 11.82], [-1.234, -0.628, 11.836], [-3.828, 3.539, 11.945], [-1.32, 3.712, 11.969], [-2.413, 1.475, 11.959], [-3.778, -0.732, 12.125], [-3.078, 4.828, 13.356], [-0.516, 2.394, 13.36], [-3.929, 1.272, 13.361], [-0.019, -0.033, 16.684], [-2.538, 2.891, 16.74], [-3.794, -0.748, 16.751], [-0.484, 2.146, 19.494], [-2.99, 5.091, 19.494], [-4.283, 1.456, 19.489], [-2.122, 0.705, 22.298], [-4.643, 3.608, 22.299], [-0.863, 4.352, 22.297]]}}], "notes_on_the_results": {"notes": ["the bulk lattices, and any relaxation that isn't's, with its printed forces, are from older builds, which hold a lanthanide's 4f shell in the core by other PAW files: pslibrary's, with an added f projector"]}, "run_times": ["structure search with the learned potential PET-MAD, 2 runs (172 to 240 atoms): 980 to 1,290 s each on 16 vCPUs (AMD EPYC, Intel Xeon).", "r²SCAN relaxation in our DFT code, 2 runs (172 to 240 atoms): 289 to 1,487 s each on 16 vCPUs (Intel Xeon).", "r²SCAN single point of a contact's cell in our DFT code, 2 runs (172 to 240 atoms): 100 to 124 s each on 16 vCPUs (AMD EPYC).", "r²SCAN single point of the bulk semiconductor in our DFT code (2 atoms): 3 s on 16 vCPUs (AMD EPYC).", "r²SCAN single points of the bulk references in our DFT code, 3 runs (2 atoms): 3 to 9 s each on 8 vCPUs (AMD EPYC, Intel Xeon)."]}